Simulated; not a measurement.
{"formula": "KNa2TiCl6", "space_group": "P1", "property": "refractive index and optical absorption", "method": {"name": "r²SCAN+U+rVV10 by independent particles, moved to HSE06's gap, without excitons, local fields, phonons or spin–orbit coupling", "program": "dft", "known_error": "We have no test on magnets, and in our tests on 54 other crystals with direct gaps over 1.2 eV, it missed the refractive index measured below the gap by 3% on average."}, "notes": ["In a magnet one shift for all transitions is crude, and those within an ion's own shell, which colour many such crystals, are missing.", "The onsets share the error of HSE06's gap. In our tests on 44 magnetic insulators of 3d metals, HSE06 missed the measured gap, mostly an edge of absorption, by 0.7 eV on average, and was usually too wide.", "Coordinates of k are in the reciprocal axes of the conventional cell.", "The remaining notes are on the crystal's structure and ground state.", "In our tests on five chlorides and bromides, the gap in r²SCAN with a U was up to 1.5 eV too narrow.", "r²SCAN+U+rVV10 can choose the wrong magnetic order, or give one to a crystal that really has none.", "A U can give moments to a compound with one d electron that really has none, as it does the metal SrVO₃, and VO₂, whose ions really pair.", "With a U, an order of the d orbitals can distort a crystal far more than it really does."], "caution": "Some of these results are doubtful; see the notes after them.", "values": {"refractive_index_at_long_wavelengths": 1.68, "electronic_permittivity": 2.82, "refractive_index_at_589_nm": 1.71, "refractive_index_at_589_nm_by_polarisation": {"at 64° from b": 1.7, "at 19° from c": 1.72, "at 29° from a": 1.72}, "birefringence_at_long_wavelengths": 0.015, "birefringence_at_589_nm": 0.018, "abbe_number": null, "onset_of_direct_absorption_at_1_per_μm_eV": 2.86, "onset_above_band_gap_eV": 0.12, "onset_of_direct_absorption_at_10_per_μm_eV": 4.85, "direct_absorption_at_589_nm_per_μm": 0, "efficiency_of_an_ideal_solar_cell_0.5_μm_thick_by_direct_absorption_percent": 1.5}, "structure": {"cell": {"a": 6.842, "b": 6.883, "c": 7.388, "alpha": 90.4, "beta": 117.41, "gamma": 119.49}, "sites": [["K", "1a", 0, 0, 0], ["Na", "1a", 0.5809, 0.2911, 0.8691], ["Na", "1a", 0.6161, 0.812, 0.42], ["Ti", "1a", 0.9723, 0.4858, 0.4523], ["Cl", "1a", 0.1062, 0.2599, 0.6708], ["Cl", "1a", 0.1061, 0.4404, 0.21], ["Cl", "1a", 0.4168, 0.8552, 0.6673], ["Cl", "1a", 0.5471, 0.1116, 0.2083], ["Cl", "1a", 0.7772, 0.6671, 0.2102], ["Cl", "1a", 0.8196, 0.5654, 0.6683]], "relaxed_in": "r²SCAN+U+rVV10 (U = 1.4 eV on Ti)", "starting_structure": "a calculated one from the Alexandria database"}, "ground_state": {"method": "r²SCAN+U+rVV10", "program": "dft", "energy_above_hull_meV_per_atom": 32, "magnetic_order": "ferromagnetic", "kind_of_order_is_decided_in_this_method": false}, "notes_on_the_results": {"notes": ["Every transition is moved up by 0.93 eV, which makes the least direct gap 2.74 eV, as in HSE06. That is also its band gap.", "The transition across r²SCAN+U+rVV10's least direct gap, at the zone-boundary point k = (0.5, −0.5, 0), is forbidden or nearly so: its Kane energy 2|p|²/m is under 0.01 eV. No transition at that point up to 3.0 eV higher has a mean Kane energy of 1 eV.", "Some polarisation reaches 1 per μm at 2.84 eV, but from 2.94 to 3.95 eV none does, and only at 4.58 eV do they all. The first polarisation lies at 16° from b and the last at 35° from b, 51° apart. In between, the strongest absorption falls back to 0.00 per μm, at 3.17 eV.", "Up to 10 eV, the mean ε₂, smoothed by 0.1 eV, has peaks of 1.4 at 5.4 eV, 2.2 at 6.9 eV and 2.1 at 8.0 eV.", "The mean index rises by 0.0269 from 656 to 486 nm, for an Abbe number of 26.5, which doesn't count, since the crystal absorbs at or near those wavelengths.", "Sunlight (AM1.5G) offers 3.6 mA/cm² above the band gap of 2.74 eV, of which a film 500 nm thick on a mirror, with no reflection at its front, absorbs 0.7. With only the radiative loss of a perfect absorber with that gap, a film's efficiency would be 1.5%.", "A weaker band lies below the main absorption, and the onset at 1 per μm may be either's.", "The remaining notes are on the crystal's structure and ground state.", "The crystal's relaxation began in space group R3 with 10 atoms in the primitive cell, and didn't keep that symmetry.", "The magnetic order is undecided, since the lowest states are too close to rank with confidence.", "The gap depends on the order: in r²SCAN+U+rVV10 and on the same k-points, another state, with opposed spins and no net moment, has a gap that is 0.08 eV wider."]}, "run_times": {"this_property": ["HSE06 single point with band energies (10 atoms, 3×3×3 k-mesh, bands at 7 k-points, spin-polarised): 35 s on 16 vCPUs (Intel Xeon).", "r²SCAN+U+rVV10 single point with independent-particle optics (10 atoms, 180 k-points, 93 bands, k·p interpolation between the k-points, spin-polarised): 86 s on 16 vCPUs (Intel Xeon).", "r²SCAN+U+rVV10 single point with independent-particle optics (10 atoms, 180 k-points, 1 k-point for the optics, 24 empty bands, spin-polarised): 83 s on 16 vCPUs (Intel Xeon).", "Together these used 54 vCPU-minutes."]}}